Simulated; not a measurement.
{"formula": "Tl5I3Br2", "space_group": "C2/m", "property": "spin–orbit splittings at the band edges", "method": {"name": "r²SCAN with spin–orbit coupling", "program": "dft", "known_error": "In our tests on 11 semiconductors with no atom heavier than tellurium, r²SCAN's split-off energies were typically 5% under the measured ones (in Carrier and Wei, arXiv:cond-mat/0403409), while its gaps are usually too narrow, and its spin splittings have had only one test against measurement (Sakano et al., arXiv:1205.3005)."}, "notes": ["The bands, and so the gap, were made self-consistent with spin–orbit coupling, with no atom moved.", "The crystal has an inversion, which with time reversal keeps every level twofold, so no band's spins are split.", "Coordinates of k are in the reciprocal axes of the conventional cell.", "The remaining notes are on the crystal's structure and ground state.", "Without spin–orbit coupling, the gap in r²SCAN+rVV10 of a halide of Tl or Pb is typically about 10% too narrow.", "With spin–orbit coupling a gap in r²SCAN+rVV10 is usually too narrow, so it needn't be nearer the real one than the gap without."], "structure": {"cell": {"a": 16.024, "b": 4.85, "c": 11.555, "beta": 118.93}, "sites": [["Tl", "2a", 0, 0, 0], ["Tl", "4i", 0.1942, 0, 0.8185], ["Tl", "4i", 0.4039, 0, 0.6147], ["I", "2c", 0, 0, 0.5], ["I", "4i", 0.2118, 0, 0.2991], ["Br", "4i", 0.4042, 0, 0.092]], "relaxed_in": "r²SCAN+rVV10", "starting_structure": "a calculated one from the Alexandria database"}, "values": {"r²SCAN_gap_without_the_coupling_eV": 2.3, "r²SCAN_gap_with_the_coupling_eV": 1.97, "valence_top_at": "zone-boundary point k = (0, 0, 0.5)", "conduction_bottom_at": "zone-boundary point k = (1, 0, −0.5)", "valence_spin_splitting_meV": 0, "valence_spin_splitting_coefficient_α_eV_Å": 0, "conduction_spin_splitting_meV": 0, "conduction_spin_splitting_coefficient_α_eV_Å": 0}, "ground_state": {"method": "r²SCAN+rVV10", "program": "dft", "energy_above_hull_meV_per_atom": 27, "magnetic_order": "none"}, "notes_on_the_results": {"notes": ["Without the coupling, neither edge is a threefold level that lies clear of the other bands, so no split-off energy is given."]}, "run_times": {"this_property": ["r²SCAN single point, 2 runs (10 atoms): 10 s (30 k-points) and 34 s (108 k-points) on 4 vCPUs (Intel Xeon).", "r²SCAN single point with band energies (10 atoms, 30 k-points, bands at 63 k-points): 12 s on 16 vCPUs (Intel Xeon).", "r²SCAN single point with band energies (10 atoms, 30 k-points, bands at 28 k-points): 44 s on 4 vCPUs (Intel Xeon).", "r²SCAN+SOC single point with band energies (10 atoms, 30 k-points, with a search for the band edges over many further k-points): 34 s on 16 vCPUs (Intel Xeon).", "Together these used 18 vCPU-minutes."]}}